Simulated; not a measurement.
{"formula": "Ca6Si2O", "space_group": "Fm-3m", "property": "Bader charges", "method": {"name": "r²SCAN, with Bader's analysis of the density", "program": "our DFT code", "known_error": "In our tests on over 100 crystals, our DFT code's and VASP's mean charges of an element differed by 0.01 e in the median, and by about 0.3 e at most, in perchlorates, where our DFT code's match a calculation with all the electrons."}, "notes": ["A Bader charge is not an oxidation state: in a salt it's usually smaller, and in an alloy it also counts how the atoms share the space.", "Our own script averages the atoms' charges, and gives any maximum of the density on a bond between two like atoms of a non-metal or metalloid to those atoms."], "caution": "The crystal's structure or ground state is in some doubt; see the notes after the results.", "structure": {"cell": {"a": 9.538}, "sites": [["Ca", "24e", 0.2462, 0, 0], ["Si", "8c", 0.25, 0.25, 0.25], ["O", "4a", 0, 0, 0]], "relaxed_in": "r²SCAN", "starting_structure": "a calculated one from the Alexandria database"}, "values": {"mean_charges_e": {"Ca": 1.28, "Si": -2.59, "O": -1.55}, "mean_basin_volumes_Å3": {"Ca": 15.5, "Si": 49.2, "O": 15.1}, "electrons_outside_the_atoms_per_formula_unit": 0.98}, "ground_state": {"method": "r²SCAN", "program": "our DFT code", "energy_above_hull_meV_per_atom": 89, "magnetic_order": "none"}, "notes_on_the_results": {"notes": ["The density has maxima away from the nuclei, whose 0.98 electrons per formula unit belong to no atom.", "The basins leave out 5% of the cell, where the density is under 0.001 electrons per bohr³ or belongs to no atom.", "The remaining notes are on the crystal's structure and ground state.", "Another structure of this formula, one from Alexandria in space group P2_1/c, lies 22 meV per atom below the crystal.", "In r²SCAN, a gap as narrow as this crystal's is often half the real one, or less."]}, "run_times": {"this_property": ["Our DFT code, r²SCAN single point with Bader charges (9 atoms, 6×6×6 k-mesh): 7 s on 4 vCPUs (AMD EPYC)."]}}